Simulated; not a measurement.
{"formula": "Li4CoPtO6", "space_group": "C2", "property": "relaxed structure and formation energy", "method": {"name": "r²SCAN+U (U = 2.3 eV on Co)", "program": "dft", "known_error": "On oxides and halides with a U in our tests, it missed measured formation enthalpies by 0.03 eV per atom and volumes by 1% on average. Its competing phases and elements may have used any of our builds. Put on one zero, their energies agreed within 0.13 meV per atom in nine of ten, but about one magnetic run in fifty ended in another state."}, "notes": ["A learned potential took the relaxation's first steps, and DFT finished it. No distortion of lower symmetry was looked for, except any that an order of spins or orbitals brings, so the crystal may be unstable against one.", "The values with spin–orbit coupling rest on a further run, with no atom moved and the spins started along c. All the others leave it out.", "The hull is built from a list of measured and predicted phases of these elements, in the same method. Most of those were relaxed by a learned potential and then loosely by DFT, which in a few left the potential's cell as it was.", "The energies of the metals with a U, and of O₂, F₂ and Cl₂, each have a shift that is fitted to measured formation enthalpies.", "A label such as Li1 counts that element's sites, in the structure's order.", "The formation energy is relative to bcc Li, Co's fitted energy, fcc Pt and O₂'s fitted energy.", "Our list of phases has no other structure of this formula, so none was compared.", "In our tests on oxides, the gap in r²SCAN with a U missed measured ones by 0.5 eV on average, and was about as often too wide as too narrow.", "r²SCAN+U can choose the wrong magnetic order, or give one to a crystal that really has none."], "caution": "Some of these results are doubtful; see the notes after them.", "structure": {"cell": {"a": 5.027, "b": 8.72, "c": 4.995, "beta": 109.59}, "sites": [["Li", "2a", 0, 0, 0], ["Li", "2a", 0, 0.3252, 0], ["Li", "2a", 0, 0.6735, 0], ["Li", "2b", 0, 0.1645, 0.5], ["Co", "2b", 0, 0.8318, 0.5], ["Pt", "2b", 0, 0.4985, 0.5], ["O", "4c", 0.2267, 0.6736, 0.7295], ["O", "4c", 0.2375, 0.8353, 0.275], ["O", "4c", 0.2374, 0.9856, 0.7284]], "relaxed_in": "r²SCAN+U (U = 2.3 eV on Co)", "before_relaxation": {"source": "a calculated one from the Open Quantum Materials Database", "space_group": "C2", "cell": {"a": 5.026, "b": 8.685, "c": 5.011, "beta": 109.74}, "sites": [["Li", "2a", 0, 0, 0], ["Li", "2a", 0, 0.3204, 0], ["Li", "2a", 0, 0.6636, 0], ["Li", "2b", 0, 0.161, 0.5], ["Co", "2b", 0, 0.8281, 0.5], ["Pt", "2b", 0, 0.4942, 0.5], ["O", "4c", 0.2295, 0.667, 0.7346], ["O", "4c", 0.2377, 0.8331, 0.2699], ["O", "4c", 0.2441, 0.9828, 0.7331]]}}, "values": {"formation_energy_eV_per_atom": -1.622, "energy_above_hull_meV_per_atom": 3, "band_gap_eV": 1.01, "gap_is_direct": false, "least_direct_gap_eV": 1.28, "density_g_per_cm3": 6.08, "volume_Å3_per_atom": 8.59, "magnetic_order": "ferromagnetic", "kind_of_order_is_decided_in_this_method": false, "net_moment_μB_per_formula_unit": 1.0, "formation_energy_with_spin_orbit_eV_per_atom": -1.63, "band_gap_with_spin_orbit_eV": 0.95, "dimensions_of_bonding": 3, "is_polar": true, "nearest_neighbours_Å": {"Co–O": 1.89, "Pt–O": 2.01, "Li–O": 2.04}, "neighbours": {"Li1, Li2 and Li3": "6 O at 2.04 to 2.25 Å [LiO₆ octahedron, uneven bonds, angles 82 to 100°]", "Li4": "6 O (4 at 2.06 and 2 at 2.07 Å) [LiO₆ octahedron, angles 81 to 96°]", "Co": "6 O (2 at 1.89, 2 at 1.90 and 2 at 1.91 Å) [CoO₆ octahedron]", "Pt": "6 O (2 at 2.01 and 4 at 2.02 Å) [PtO₆ octahedron, angles 81 to 95°]", "O1, O2 and O3": "1 Co at 1.89 to 1.91 Å, 1 Pt at 2.01 to 2.02 Å and 4 Li at 2.04 to 2.25 Å"}, "shortest_distances_of_other_pairs_Å": {"Li–Li": 2.84, "Li–Co": 2.85, "Li–Pt": 2.89, "Co–Pt": 2.9}, "lowest_mixture_of_other_formulas": [{"formula": "Li2CoO3", "space_group": "C2/m", "share_of_atoms": 0.5, "formation_energy_eV_per_atom": -1.682, "structure_is_from": "the Materials Project"}, {"formula": "Li2PtO3", "space_group": "C2", "share_of_atoms": 0.5, "formation_energy_eV_per_atom": -1.569, "structure_is_from": "the Materials Project"}], "energy_above_that_mixture_meV_per_atom": 3}, "notes_on_the_results": {"notes": ["Through their 6 O, Li1 to Li3 each share edges with 8 Li, 2 Co and 2 Pt, and corners with 2 Li (Li–O–Li 171 to 173°), 2 Co and 2 Pt. Through its 6 O, Li4 shares edges with 6 Li, 3 Co and 3 Pt, and corners with 6 Li (Li–O–Li 171 to 173°). Through its 6 O, Co shares edges with 9 Li and 3 Pt, and corners with 6 Li. Through its 6 O, Pt shares edges with 9 Li and 3 Co, and corners with 6 Li.", "The magnetic order is undecided, since the lowest states are too close to rank with confidence.", "Occupations of the d shells' natural orbitals, out of 1 for each spin, with U = 2.3 eV on Co: Co, majority 1.00 × 3, 0.57 × 2 and minority 1.00 × 2, 0.40, 0.39, 0.17.", "The electrons with a U may settle in several states, and this is the lowest that a search found in this cell.", "The band gap is indirect, from the zone-boundary point k = (0, 1, 0) to the zone-boundary point k = (0, 1, 0.5). Both edges of the gap belong to the majority spin. The least direct gap within one spin lies at the zone-boundary point k = (0, 1, 0.5). Here k is in the reciprocal axes of the conventional cell."]}, "run_times": {"relaxation_and_ground_state": ["The learned potential PET-OMat, first guess at the structure, which DFT may not use (12 atoms): 10 s on 4 vCPUs (AMD EPYC).", "r²SCAN+U single point, 19 runs: from 10 s (12 atoms, 60 k-points, spin-polarised, light settings) to 49 s (24 atoms, 48 k-points, spin-polarised, light settings) on 4 vCPUs (Intel Xeon), summing to 9.0 min.", "r²SCAN+U single point, 15 runs: from 13 s (12 atoms, 288 k-points, spin-polarised, light settings) to 93 s (12 atoms, 864 k-points, spin-polarised) on 16 vCPUs, summing to 8.9 min.", "r²SCAN+U search for the lowest filling of the orbitals, 3 runs (12 atoms, 3×3×3 k-mesh, spin-polarised, light settings): 21 s to 3.3 min each on 4 vCPUs (Intel Xeon), summing to 6.5 min.", "r²SCAN+U relaxation, 3 runs (12 atoms): from 9 s (448 k-points, 3 steps) to 39 s (288 k-points, spin-polarised, 10 steps) on 16 vCPUs, summing to 76 s.", "r²SCAN+U relaxation (12 atoms, 100 k-points, 6 steps): 21 s on 4 vCPUs (Intel Xeon).", "r²SCAN+U single point with band energies, 3 runs (12 atoms, 448 k-points, spin-polarised): from 15 s (bands at 22 k-points) to 32 s (bands at 194 k-points) on 16 vCPUs (Intel Xeon), summing to 73 s.", "r²SCAN+U single point with band energies (12 atoms, 4×4×4 k-mesh, bands at 14 k-points, spin-polarised): 25 s on 4 vCPUs (Intel Xeon).", "r²SCAN+U+SOC single point with band energies (12 atoms, 4×4×4 k-mesh, bands at 14 k-points): 10 s on 16 vCPUs (AMD EPYC).", "Together these used 4.2 vCPU-hours."]}}